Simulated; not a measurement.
{"formula": "InTaOBr2Cl2", "space_group": "C2", "property": "one free layer's structure and bands, and the energy to peel it off the crystal", "method": {"name": "r²SCAN+rVV10, with HSE06 for the gap that is marked so", "program": "dft", "known_error": "In our tests its exfoliation energies lay within the wide scatter of measurements for three crystals and 35% under the one measurement for a fourth, the gaps of 11 monolayers were on average a fifth narrower than tunnelling spectra give on a substrate (which itself narrows them), and the ionisation energies of three dichalcogenides were within 0.15 eV of the usual values on a substrate, so that with the narrow gaps their affinities came out 0.4 to 0.6 eV too large, while wide-gap BN's ionisation energy was 1.5 eV too small. Those tests were all without HSE06."}, "notes": ["X lies along the layer's a, and Y along its b.", "The layer's other figures leave out spin–orbit coupling.", "The shortest contact between the crystal's layers is Cl–Cl.", "The layer was relaxed with about 14 Å of vacuum between its images, keeping its symmetry, and wasn't tested for distortions or unstable vibrations. Its cell is converged to about 0.3% by its stress, with any steps made between relaxations in fixed cells.", "The space group and the ground state are the bulk crystal's, as are the sizes of the errors in the later notes, though their warnings about the method hold for the layer too.", "The remaining notes are on the crystal's structure and ground state.", "The gap of a halide in r²SCAN+rVV10 is typically 25 to 35% too narrow, by our tests."], "caution": "Some of these results are doubtful; see the notes after them.", "values": {"exfoliation_energy_meV_per_Å2": 15.0, "exfoliation_energy_meV_per_atom": 63, "layer_band_gap_eV": 1.44, "layer_gap_is_direct": false, "layer_least_direct_gap_eV": 1.9, "layer_valence_top_at": "Y", "layer_conduction_bottom_at": "X", "layer_band_gap_hse06_eV": 1.94, "layer_band_gap_with_spin_orbit_eV": 1.43, "layer_ionisation_energy_eV": 6.45, "layer_electron_affinity_eV": 5.02, "layer_magnetic_order": "none", "layer_thickness_between_outermost_nuclei_Å": 3.68, "layer_strain_when_freed_percent": {"least": -1.2, "greatest": 0.0}, "layer_spacing_in_the_crystal_Å": 5.99, "shortest_contact_between_layers_Å": 3.7}, "structure": {"free_layer": {"layer_group_in_its_standard_setting": "p211", "cell": {"a": 3.866, "b": 7.496, "gamma": 90.0}, "columns": ["element", "x", "y", "height_Å"], "atoms": [["In", 0.0056, 0.0, 0.0], ["Ta", 0.5147, 0.5, 0.0], ["O", 0.9937, 0.5, 0.0], ["Br", 0.4884, 0.7349, -1.842], ["Br", 0.4884, 0.2651, 1.842], ["Cl", 0.4864, 0.2686, -1.637], ["Cl", 0.4864, 0.7314, 1.637]], "relaxed_in": "r²SCAN+rVV10"}, "bulk_crystal": {"cell": {"a": 12.564, "b": 3.868, "c": 7.585, "beta": 107.63}, "sites": [["In", "2a", 0, 0, 0], ["Ta", "2b", 0, 0.4896, 0.5], ["O", "2b", 0, 0.0119, 0.5], ["Br", "4c", 0.1531, 0.5185, 0.8102], ["Cl", "4c", 0.1358, 0.5198, 0.339]], "relaxed_in": "r²SCAN+rVV10", "starting_structure": "a calculated one from the Open Quantum Materials Database"}}, "ground_state": {"method": "r²SCAN+rVV10", "program": "dft", "energy_above_hull_meV_per_atom": 35, "magnetic_order": "none"}, "notes_on_the_results": {"notes": ["Where the edges lie is less sure than the gap, since other valleys may come close.", "In HSE06, by the DFT code, at the same positions and without spin–orbit coupling, the layer's gap is 1.94 eV, indirect by 0.53 eV. The crystal's gap in HSE06 is 2.01 eV.", "In the DFT code's r²SCAN+rVV10, the layer's gap is 1.43 eV with spin–orbit coupling and 1.44 eV without."]}, "run_times": {"this_property": ["r²SCAN+rVV10 single point, 9 runs (7 atoms): from 11 s to 33 s (both of those: 90 k-points) on 4 vCPUs (Intel Xeon), summing to 3.1 min.", "r²SCAN+rVV10 relaxation in a fixed cell, 4 runs (7 atoms, 18 k-points, cell with vacuum): from 19 s (5 steps) to 49 s (6 steps) on 4 vCPUs (Intel Xeon), summing to 1.8 min.", "r²SCAN+rVV10 single point with band energies, 4 runs (7 atoms, 18 k-points): from 8 s (bands at 53 k-points, cell with vacuum) to 21 s (bands at 54 k-points, cell with vacuum) on 16 vCPUs, summing to 60 s.", "r²SCAN+rVV10 single point with band energies, 2 runs (7 atoms, 18 k-points, bands at 10 k-points): 13 s and 31 s (cell with vacuum) on 4 vCPUs (Intel Xeon).", "HSE06 single point with band energies (7 atoms, 30 k-points, bands at 4 k-points): 36 s on 32 vCPUs (Intel Xeon).", "HSE06 single point with band energies (7 atoms, 108 k-points, bands at 3 k-points): 36 s on 16 vCPUs (Intel Xeon).", "r²SCAN+rVV10+SOC single point with band energies (7 atoms, 15 k-points, bands at 13 k-points, cell with vacuum): 17 s on 16 vCPUs (Intel Xeon).", "Together these used 72 vCPU-minutes."]}}